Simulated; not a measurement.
{"formula": "PdF2", "space_group": "P2_1/c", "property": "effective masses", "method": {"name": "r²SCAN without spin–orbit coupling or phonons, as the bare bands' conductivity masses, averaged over each edge's carriers at 300 K", "program": "The DFT code and BoltzTraP2 26.3.1"}, "notes": ["The layers lie in the bc plane.", "A carrier's mass is the harmonic mean over directions.", "The distance to the next band is the least at one k-point, among the states within 0.1 eV of the edge.", "Coordinates of k are in the reciprocal axes of the conventional cell."], "caution": "Some of these results are doubtful; see the notes after them.", "values": {"electron_mass_mₑ": 6.8, "electron_masses_by_direction_mₑ": {"along b": 4.4, "at 5° from c": 5.3, "at 5° from the normal to the bc plane": 36}, "electron_mass_within_layers_mₑ": 4.8, "electron_density_of_states_mass_mₑ": 9.8, "effective_density_of_conduction_states_at_300_K_per_cm3": 7.7e+20, "conduction_bottom_at": "near k = (0.33, 0, 0.06)", "distance_to_the_next_conduction_band_eV": 0.04, "hole_mass_mₑ": 4.0, "hole_masses_by_direction_mₑ": {"along b": 2.5, "at 5° from a": 3.8, "at 5° from the normal to the ab plane": 12}, "hole_mass_within_layers_mₑ": 3.8, "hole_density_of_states_mass_mₑ": 4.2, "effective_density_of_valence_states_at_300_K_per_cm3": 2.1e+20, "valence_top_at": "Γ", "distance_to_the_next_valence_band_eV": 0.04}, "structure": {"cell": {"a": 4.305, "b": 8.613, "c": 5.325, "beta": 113.16}, "sites": [["Pd", "4e", 0.2626, 0.13, -0.0116], ["F", "4e", -0.0313, 0.7053, 0.278], ["F", "4e", 0.4917, 0.043, 0.7579]], "relaxed_in": "r²SCAN", "starting_structure": "a calculated one from the Open Quantum Materials Database"}, "ground_state": {"method": "r²SCAN", "program": "dft", "energy_above_hull_meV_per_atom": 113, "magnetic_order": "none"}, "notes_on_the_results": {"notes": ["HSE06 puts the conduction bottom at zone-boundary point k = (0.5, 0, 0), so the electrons' masses may differ from these.", "The gap of these bands, 1.00 eV, is well under HSE06's with spin–orbit coupling, 2.80, so their edges may be other states than the real ones, or have other shapes.", "The remaining notes are on the crystal's structure and ground state.", "The crystal's relaxation moved far from the starting structure.", "The crystal lies 113 meV per atom above another structure of this formula, a measured one (COD 1008246) in space group Pa-3.", "Another structure of this formula, a measured one (COD 2310524) in space group P4_2/mnm, lies 111 meV per atom below the crystal.", "In our tests on compounds of Rh, Ir, Pd, Pt or Au with oxygen or a halogen, so narrow a gap in r²SCAN was typically 45 to 65% narrower than HSE06's, which may itself be too wide."], "on_the_method": {"known_error": "We have no test on bands as narrow as its electrons' and holes', whose masses depend strongly on the functional, and whose real carriers often hop as small polarons."}}, "run_times": {"this_property": ["r²SCAN single point with band energies, 5 runs (12 atoms, 60 k-points): from 12 s (bands at 293 k-points) to 22 s (bands at 320 k-points) on 16 vCPUs (Intel Xeon), summing to 80 s.", "r²SCAN single point with band energies (12 atoms, 60 k-points, bands at 1 k-point): 5 s on 4 vCPUs (Intel Xeon).", "BoltzTraP2, band interpolation and Boltzmann transport (12 atoms, 5 bands, 567 irreducible k-points): 6 s on 4 vCPUs (AMD EPYC).", "Together these used 22 vCPU-minutes."]}}